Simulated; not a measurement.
{"formula": "K2NaPaO4", "space_group": "P2/m", "property": "orbital make-up of the electronic states", "method": {"name": "r²SCAN, with Löwdin's projections of the states", "program": "our DFT code", "known_error": "In our tests on 61 crystals, our DFT code and VASP agreed within 0.05 eV on a centre and 1 point on a share nine times in ten, but another choice of orbitals often changes a share by 10 to 60% of itself, and typically moves a centre by 0.1 eV, or by 0.3 for an early metal's d and 0.7 for a metal's p."}, "notes": ["Our DFT code projects the states on free atoms' orbitals, made orthogonal by Löwdin's method, and our own script averages over energy, so counts and shares are approximate.", "A shell's centre is the mean energy of the middle 80% of its filled states, over all its element's atoms, and its marks are the means around their 10% and 90% points. Its count includes its share of the bonds, so a formally empty shell has one too.", "What a shell has below the lowest energy that is counted, as in the 2s bands of N, O and F, is left out, so its count can be short.", "Energies are from the valence-band top, and states are counted down to −12 eV, or −17 for K 3p. A shell may have gaps between its marks, so its centre is a mean and needn't be a level. Weight in a distant band can pull a mark far out, and the centre too.", "In reality the 5f states of Pa are much changed by spin–orbit coupling and by correlation, which are left out, so their figures are only a rough guide.", "The shares of the highest filled and the lowest empty state are means over any states that are degenerate with them. Those within 0.3 eV can differ, since a flatter band nearby can outweigh that state.", "The rest of the states lies in shells that aren't named, such as most elements' outer s, or in no orbital, as between the atoms. Most metals' empty p shells aren't projected on, so their neighbours' counts and shares take in part of that weight.", "The d shell of Pa is wide enough to take in part of the neighbours' states, so its weight in the filled states can be too high.", "The remaining notes are on the crystal's structure and ground state.", "Few compounds of Pa have been made, so a missing competing phase is likelier than usual.", "Where empty 5f levels set the gap, that in r²SCAN can be far narrower than a hybrid functional's, and we haven't tested it against measurement.", "With spin–orbit coupling a gap in r²SCAN is usually too narrow, so it needn't be nearer the real one than the gap without."], "values": {"filled_shells": {"K 3p": {"electrons_per_atom": 5.9, "centre_eV": -12.72, "lower_mark_eV": -13.5, "upper_mark_eV": -12.0}, "Pa 6d": {"electrons_per_atom": 1.7, "centre_eV": -2.61, "lower_mark_eV": -3.2, "upper_mark_eV": -1.4}, "Pa 5f": {"electrons_per_atom": 1.5, "centre_eV": -1.36, "lower_mark_eV": -2.3, "upper_mark_eV": -0.3}, "O 2p": {"electrons_per_atom": 4.9, "centre_eV": -1.68, "lower_mark_eV": -3.0, "upper_mark_eV": -0.6}}, "shares_within_0.3_eV_of_the_valence_band_top_percent": {"O 2p": 77, "Pa 5f": 11, "the rest": 11}, "shares_within_0.3_eV_of_the_conduction_band_bottom_percent": {"Pa 5f": 97, "O 2p": 1, "the rest": 2}, "shares_of_the_highest_filled_state_percent": {"O 2p": 78, "Pa 5f": 10, "the rest": 12}, "shares_of_the_lowest_empty_state_percent": {"Pa 5f": 96, "the rest": 3}}, "structure": {"cell": {"a": 5.929, "b": 3.595, "c": 6.455, "beta": 107.58}, "sites": [["K", "1a", 0, 0, 0], ["K", "1e", 0.5, 0.5, 0], ["Na", "1f", 0, 0.5, 0.5], ["Pa", "1g", 0.5, 0, 0.5], ["O", "2m", 0.282, 0, 0.693], ["O", "2n", 0.294, 0.5, 0.311]], "relaxed_in": "r²SCAN", "starting_structure": "a calculated one from the Alexandria database"}, "ground_state": {"method": "r²SCAN", "program": "our DFT code", "energy_above_hull_meV_per_atom": 13, "magnetic_order": "none"}, "notes_on_the_results": {"notes": ["The highest energy at which K 3p holds most of the states is −11.86 eV, and the next band begins 8.30 eV above that."]}, "run_times": {"this_property": ["Our DFT code, r²SCAN single point with density of states (8 atoms, 140 k-points, 1,440-point k-mesh for the density of states): 27 s on 16 vCPUs (Intel Xeon)."]}}